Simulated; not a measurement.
{"formula": "GeSe2", "space_group": "P2_1/c", "property": "point defect", "of": {"defect": "As on Se's site", "site": ["Se", "4e", 0.4259, 0.1705, 0.4034]}, "method": {"name": "HSE06 supercell at one k-point, with the atoms relaxed from where r²SCAN+rVV10 left them after a search in PBEsol, and corrected for its size, with r²SCAN+rVV10's changes of energy in a larger supercell of 192 atoms", "program": "VASP 6.6.1, with our DFT code for the band gap and the permittivities, and pydefect 0.10.1 for the correction", "known_error": "Only two deep acceptors' levels were checked, which were 0.06 and 0.13 eV deeper than measured; those tests had no larger supercell and no relaxation in the hybrid."}, "notes": ["Only the nearest neighbours are listed, so longer bonds may be left out. An element's sites are numbered in the order in which the structure lists them.", "The remaining notes are on the crystal's structure and ground state.", "A real form can lie above another if it is made at high pressure or temperature. DFT can also misrank two forms, as r²SCAN puts rutile above anatase, and hcp Co above bcc.", "The gap in r²SCAN+rVV10 is typically 20 to 30% too narrow, by our tests."], "caution": "Some of these results are doubtful; see the notes after them.", "values": {"host_band_gap_eV": 2.52, "stable_charges": [1, 0, -1], "transition_levels": [{"charges": "+1/0", "above_valence_band_eV": 1.08, "below_conduction_band_eV": 1.44}, {"charges": "0/-1", "above_valence_band_eV": 1.45, "below_conduction_band_eV": 1.07}], "capture_of_a_carrier": {"charge_before": -1, "captures": "hole", "zero_phonon_line_eV": 1.45, "relaxation_energy_eV": 0.3, "mean_phonon_energy_meV": 27, "huang_rhys_factor": null, "classical_barrier_to_nonradiative_capture_eV": 1.12, "emission_peak_if_radiative_eV": 1.15, "emission_width_at_300_K_eV": 0.3}}, "structure": {"cell": {"a": 7.035, "b": 16.937, "c": 11.844, "beta": 90.84}, "sites": [["Ge", "4e", 0.1708, 0.1492, 0.2772], ["Ge", "4e", 0.1592, 0.5005, 0.2994], ["Ge", "4e", 0.342, 0.1537, 0.7216], ["Ge", "4e", 0.326, 0.6903, 0.2269], ["Se", "4e", 0.0824, 0.6605, 0.0948], ["Se", "4e", 0.1585, 0.2449, 0.1334], ["Se", "4e", 0.174, 0.0223, 0.1927], ["Se", "4e", 0.2296, 0.116, 0.9019], ["Se", "4e", 0.2774, 0.0358, 0.6195], ["Se", "4e", 0.326, 0.6775, 0.791], ["Se", "4e", 0.3278, 0.6071, 0.3863], ["Se", "4e", 0.4259, 0.1705, 0.4034]], "relaxed_in": "r²SCAN+rVV10", "starting_structure": "a calculated one from the Materials Project"}, "ground_state": {"method": "r²SCAN+rVV10", "program": "our DFT code", "energy_above_hull_meV_per_atom": 9, "magnetic_order": "none"}, "notes_on_the_results": {"notes": ["Charges from +3 to −1 were calculated, in a supercell of 96 atoms whose images lie 13.7 Å apart. There, at one mean-value k-point, away from Γ, VASP relaxed 70 defect structures with PBEsol, and then, with r²SCAN+rVV10, the best at each charge that the defect held. A relaxation stops, often at its first step in the second functional, once it is predicted to gain under 4 meV more in the first or 8 meV in the second, and that gain is counted. One that runs out of steps may have up to 50 meV left. The size correction (after Kumagai and Oba) uses a static permittivity of 5.4 to 9.5 by axis. Each of three sites of Se had its own search through the charges. The numbers here are for the site Se8, on which the defect costs least in r²SCAN+rVV10, to within 0.05 eV, at a charge of 0. Of the eight sites that Se has, only three were calculated.", "VASP then relaxed the perfect cell and five of the defect's structures in HSE06, on the same lattice but without dispersion forces. The perfect cell's atoms moved by up to 0.03 Å, which gained 0.13 eV, and the defect's structures were given the same moves beforehand. The valence-band top is the perfect cell's highest level, moved by r²SCAN's step from its k-point to the true top. The gap of 2.52 eV is HSE06's by our DFT code on r²SCAN's structure, plus the 0.08 eV by which relaxing widened it at the cell's k-point.", "With r²SCAN+rVV10, VASP also relaxed the states that are stable or nearly so in a larger supercell, of 192 atoms whose images lie 18.3 Å apart, and corrected them likewise. That changed their energies by −0.03 eV at +1, −0.01 eV at 0 and −0.01 eV at −1. HSE06 wasn't run in that cell, and its energies at those charges are given the same changes.", "As the Fermi level rises through the gap, the defect's charge goes from +1 to 0, then −1. (+1/0) lies 1.08 eV above the valence-band top and 1.44 eV below the conduction-band bottom. (0/−1) lies 1.45 eV above the valence-band top and 1.07 eV below the conduction-band bottom.", "Counting from the valence-band top, the study from r²SCAN+rVV10's energies, in HSE06's gap of 2.44 eV on r²SCAN's structure, has (+1/0) at 0.80 eV; (0/−1) at 1.32 eV.", "At a charge of −1, it has 2 Ge at 2.35 Å, where Se had 2 Ge at 2.35 Å, and lies 0.3 Å off the site. At a charge of 0, with one unpaired electron and 74% of the atoms' spin on one As, it has 2 Ge at 2.41 Å, where Se had 2 Ge at 2.35 Å, and lies 0.3 Å off the site. At a charge of +1, it has 1 Se at 2.37 Å and 2 Ge at 2.43 to 2.46 Å, where Se had 2 Ge at 2.35 Å, and lies 0.4 Å off the site, and one Se atom has moved 1.2 Å towards the defect's site.", "The defect's own relaxation in HSE06 gained 0.04 eV at +3, 0.15 eV at +2, 0.03 eV at +1, 0.01 eV at 0 and 0.01 eV at −1.", "At a charge of −1 the defect can capture a hole from the valence-band top, which frees 1.45 eV. The atoms then move, by 6.9 amu^½ Å in mass-weighted distance, and give 0.30 eV to phonons, so the emission peaks at 1.15 eV. Of that relaxation, 0.05 eV is the correction for the cell's size, mostly for the ions' polarisation beyond it. The motion and its forces are only those within the cell. By the forces that set off that motion, the phonons' mean energy is 27 meV, and so the Huang–Rhys factor is 11. That makes the band 0.21 eV wide at half its height in the cold, and 0.30 eV at 300 K. The two states' parabolas cross 1.1 eV up, which is the classical barrier to capture without light. Any error in HSE06's gap passes into these energies. Stiff modes rule the phonons' mean energy, and far softer ones the atoms' motion, so that Huang–Rhys factor can't be trusted. In our one test, HSE06 put the emission of C in GaN 0.6 eV too low.", "The levels on the other sites are only for information, and are from r²SCAN+rVV10's energies in the first supercell, counted from HSE06's valence-band top. On Se3 it costs 0.06 eV more in mid-gap, and has (+1/0) unsettled at 0.73 eV; (0/−1) at 1.31 eV. On Se4 it costs 0.04 eV more in mid-gap, and has (+1/0) at 0.54 eV; (0/−1) at 1.52 eV.", "HSE06 often makes so wide a gap too narrow, by a few tenths of an eV or, in the widest, by over 2 eV, so levels may lie further from one edge or both than is given, and one just inside the true gap may be missed.", "The remaining notes are on the crystal's structure and ground state.", "The crystal lies 9 meV per atom above another structure of this formula, one from the Materials Project in space group I-42d, whose strongest bonds, judged by their lengths, form a three-dimensional network."]}, "run_times": {"this_property": ["Our DFT code, r²SCAN single point (48 atoms, 8 k-points): 43 s on 4 vCPUs (AMD EPYC 9R45).", "Our DFT code, r²SCAN single point (48 atoms, 36 k-points): 36 s on 16 vCPUs (AMD EPYC).", "Our DFT code, r²SCAN single point with band energies, 4 runs (48 atoms): from 37 s (8 k-points, bands at 10 k-points) to 62 s (8 k-points, bands at 27 k-points) on 16 vCPUs (Intel Xeon), summing to 3.1 min.", "Our DFT code, HSE06 single point with band energies (48 atoms, 4 k-points, bands at 2 k-points): 50 min on 32 vCPUs (AMD EPYC).", "Our DFT code, r²SCAN DFPT Γ-point phonons, permittivity and Born charges with their ground state (48 atoms, 12 k-points, 30-point k-mesh for the density and further k-points of its own for the field's response): 30 min on 16 vCPUs (Intel Xeon).", "pydefect, finite-size charge corrections, 77 runs: 1 to 4 s each on 4 vCPUs, summing to 3.0 min.", "Its runs, timed or not, include those on the perfect crystal, and the semilocal search for the defect's structures."]}}